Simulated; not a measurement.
{"formula": "La8ZnBi5", "space_group": "I-4", "property": "magnetic moments under pressure", "method": {"name": "r²SCAN+rVV10, from cells of slightly less and more volume with the shape and atoms relaxed, at 0 K", "program": "dft", "known_error": "In our tests of r²SCAN on three strongly magnetic metals, the net moment's fall with pressure was within 12% of the measured one in two of them, but three times too small in YFe₂, and in 29 crystals whose d ln m/d ln V was 1 or more, another meta-GGA found no magnetic order in half, and typically differed by a factor of two in the rest."}, "notes": ["The values leave out spin–orbit coupling."], "caution": "The crystal's structure or ground state is in some doubt; see the notes after the results.", "structure": {"cell": {"a": 9.707, "c": 9.904}, "sites": [["La", "8g", 0.0719, 0.3074, 0.9484], ["La", "8g", 0.0728, 0.1782, 0.299], ["Zn", "2a", 0, 0, 0], ["Bi", "2c", 0, 0.5, 0.25], ["Bi", "8g", 0.1189, 0.2515, 0.6225]], "relaxed_in": "r²SCAN+rVV10", "starting_structure": "a calculated one from the Alexandria database"}, "values": {"log_moment_slope_with_log_volume": 25.6, "hydrostatic_bulk_modulus_GPa": 46.7}, "ground_state": {"method": "r²SCAN+rVV10", "program": "dft", "energy_above_hull_meV_per_atom": 47, "magnetic_order": "ferromagnetic", "kind_of_order_is_decided_in_this_method": false}, "notes_on_the_results": {"notes": ["With 2% less and more volume (steps of 0.02 in ln V), and the shape and atoms relaxed, in the same magnetic order, the pressure changes by +0.99 and −0.88 GPa, which is a bulk modulus of 46.7 GPa. Each 1% of volume changes a by 0.30% and c by 0.40%.", "The integral of the spin density's size, which is 0.13 μB per atom, changes by −49.31% when squeezed and by +53.02% when stretched, so d ln m/d ln V is 25.58. The net moment changes by −0.911 and +0.831 μB per formula unit.", "The remaining notes are on the crystal's structure and ground state.", "The magnetic order is undecided, since the lowest states are too close to rank with confidence. DFT often gives a metal weak moments that the real one lacks, so this one's may not be real."]}, "run_times": {"this_property": ["r²SCAN+rVV10 relaxation in a fixed cell, 9 runs (14 atoms, 192 k-points, spin-polarised): from 1.9 min (4 steps) to 4.2 min (3 steps) on 16 vCPUs, summing to 28 min."]}}